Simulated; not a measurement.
{"formula": "Tl2ZnI4", "space_group": "P2_1", "property": "electronic permittivity and Born charges", "method": {"name": "HSE06 perturbation theory, with the ions held, on the structure from r²SCAN+rVV10", "program": "dft", "known_error": "In our tests of HSE06 on 19 crystals without moments, the electronic permittivity was typically 2% from the measured one, and at worst 35% too low."}, "notes": ["The indices and the reflectance, at normal incidence, hold well below the gap and above the vibrations, and the polarisability is by Clausius and Mossotti's relation. A single permittivity is a mean over directions, and the single index and the reflectance follow from the mean electronic permittivity. The principal indices are listed lowest first, and the birefringence is their spread.", "Tensors have x along a and y in the plane of a and b, and a Born tensor is that of the atom at its site's listed position, with a row for each direction of the field. An element's sites are numbered in the structure's order.", "The structure's stability wasn't tested in HSE06.", "The values leave out spin–orbit coupling.", "The remaining notes are on the crystal's structure and ground state.", "Without spin–orbit coupling, the gap in r²SCAN+rVV10 of a halide of Tl or Pb is typically about 10% too narrow.", "With spin–orbit coupling a gap in r²SCAN+rVV10 is usually too narrow, so it needn't be nearer the real one than the gap without."], "caution": "Some of these results are doubtful; see the notes after them.", "values": {"electronic_permittivity": 4.82, "refractive_index": 2.2, "principal_refractive_indices": [2.17, 2.193, 2.223], "birefringence": 0.052, "reflectance_below_the_gap": 0.14, "electronic_polarisability_Å3_per_formula_unit": 36.2, "electronic_permittivity_tensor": [[4.81, 0, -0.02], [0, 4.71, 0], [-0.02, 0, 4.94]], "born_charges_e": [{"site": "Tl1", "mean": 1.96, "tensor": [[2.06, -0.08, -0.14], [0.11, 1.8, 0.04], [-0.02, 0.05, 2.01]]}, {"site": "Tl2", "mean": 2.04, "tensor": [[1.84, -0.1, 0.02], [0.04, 2.02, -0.03], [-0.1, -0.12, 2.28]]}, {"site": "Zn", "mean": 2.02, "tensor": [[2.11, 0.21, 0.03], [0.11, 1.88, 0.07], [0.06, 0.08, 2.05]]}, {"site": "I1", "mean": -1.54, "tensor": [[-1.3, 0.16, 0], [0.24, -1.85, 0.06], [-0.02, 0.08, -1.48]]}, {"site": "I2", "mean": -1.57, "tensor": [[-1.48, 0.25, 0.04], [0.27, -1.73, 0.06], [0.05, 0.04, -1.48]]}, {"site": "I3", "mean": -1.45, "tensor": [[-1.42, 0.31, -0.32], [0.28, -1.05, -0.06], [-0.25, -0.09, -1.88]]}, {"site": "I4", "mean": -1.46, "tensor": [[-1.81, 0.25, 0.36], [0.23, -1.07, 0.18], [0.28, 0.25, -1.5]]}]}, "structure": {"cell": {"a": 7.706, "b": 8.009, "c": 9.214, "beta": 107.61}, "sites": [["Tl", "2a", 0.2321, 0, 0.0566], ["Tl", "2a", 0.2506, 0.9899, 0.5647], ["Zn", "2a", 0.2159, 0.5452, 0.8005], ["I", "2a", 0.0243, 0.2712, 0.7487], ["I", "2a", 0.0345, 0.2799, 0.2679], ["I", "2a", 0.4044, 0.576, 0.0864], ["I", "2a", 0.4123, 0.5689, 0.615]], "relaxed_in": "r²SCAN+rVV10", "starting_structure": "a measured one from the Crystallography Open Database"}, "ground_state": {"method": "r²SCAN+rVV10", "program": "dft", "energy_above_hull_meV_per_atom": 1, "magnetic_order": "none"}, "notes_on_the_results": {"notes": ["Those differ slightly, which adds to the error of any difference between the runs, and can by itself fail a check.", "The field's first k-mesh was too coarse, so HSE06's response is from a finer one."]}, "run_times": {"this_property": ["HSE06 single point (14 atoms, 6 k-points): 18 s on 16 vCPUs (AMD EPYC).", "HSE06 DFPT permittivity and Born charges with their ground state (14 atoms, 6 k-points): 18 min on 16 vCPUs (AMD EPYC).", "r²SCAN DFPT permittivity and Born charges with their ground state (14 atoms, 6 k-points): 98 s on 16 vCPUs (AMD EPYC).", "r²SCAN DFPT permittivity and Born charges with their ground state (14 atoms, 3×3×3 k-mesh, further k-points of its own for the field's response): 42 s on 16 vCPUs (AMD EPYC).", "HSE06 DFPT permittivity and Born charges with their ground state (14 atoms, 3×3×3 k-mesh, further k-points of its own for the field's response): 3.3 min on 32 vCPUs (AMD EPYC).", "Together these used 7.4 vCPU-hours."]}}